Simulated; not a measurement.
{"formula": "Cs4Bi2MnCl12", "space_group": "R-3m", "property": "electronic permittivity and Born charges", "method": {"name": "HSE06 perturbation theory, with the ions held, on the structure from r²SCAN+U+rVV10 (U = 1.7 eV on Mn), in its magnetic order and averaged over that order's domains", "program": "dft", "known_error": "In our tests of HSE06 on 15 magnetic insulators, beside four in which it gave no value or didn't finish, the electronic permittivity was typically 6% from the measured one, and no crystal's mean error was much over 10%, except in two compounds of Eu, whose values were 20 and 51% too high."}, "notes": ["The indices and the reflectance, at normal incidence, hold well below the gap and above the vibrations, and the polarisability is by Clausius and Mossotti's relation. A single permittivity is a mean over directions, and the single index and the reflectance follow from the mean electronic permittivity. The principal indices are listed lowest first, and the birefringence is their spread.", "Tensors have x along a and y in the plane of a and b, and a Born tensor is that of the atom at its site's listed position, with a row for each direction of the field. An element's sites are numbered in the structure's order.", "The structure's stability wasn't tested in HSE06.", "The values leave out spin–orbit coupling.", "The remaining notes are on the crystal's structure and ground state.", "In our tests on five chlorides and bromides, the gap in r²SCAN with a U was up to 1.5 eV too narrow.", "With spin–orbit coupling a gap in r²SCAN+U+rVV10 is usually too narrow, so it needn't be nearer the real one than the gap without.", "r²SCAN+U+rVV10 can choose the wrong magnetic order, or give one to a crystal that really has none."], "caution": "Some of these results are doubtful; see the notes after them.", "structure": {"cell": {"a": 7.474, "c": 36.689}, "sites": [["Cs", "6c", 0, 0, 0.1257], ["Cs", "6c", 0, 0, 0.3763], ["Bi", "6c", 0, 0, 0.2467], ["Mn", "3a", 0, 0, 0], ["Cl", "18h", 0.1586, 0.8414, 0.9605], ["Cl", "18h", 0.1664, 0.8336, 0.208]], "relaxed_in": "r²SCAN+U+rVV10 (U = 1.7 eV on Mn)", "starting_structure": "a calculated one from the Open Quantum Materials Database"}, "values": {"electronic_permittivity": 3.18, "refractive_index": 1.78, "principal_refractive_indices": [1.783, 1.784, 1.784], "birefringence": 0.001, "reflectance_below_the_gap": 0.079, "electronic_polarisability_Å3_per_formula_unit": 59.5, "electronic_permittivity_tensor": [[3.18, 0, 0], [0, 3.18, 0], [0, 0, 3.18]], "born_charges_e": [{"site": "Cs1", "mean": 1.33, "tensor": [[1.27, 0, 0], [0, 1.27, 0], [0, 0, 1.46]]}, {"site": "Cs2", "mean": 1.31, "tensor": [[1.38, 0, 0], [0, 1.38, 0], [0, 0, 1.19]]}, {"site": "Bi", "mean": 3.96}, {"site": "Mn", "mean": 2.96, "tensor": [[3.01, 0, 0], [0, 3.01, 0], [0, 0, 2.87]]}, {"site": "Cl1", "mean": -1.49, "tensor": [[-1.81, 0.55, 0.83], [0.55, -1.17, -0.48], [0.79, -0.45, -1.49]]}, {"site": "Cl2", "mean": -1.21, "tensor": [[-1.46, 0.43, 0.57], [0.43, -0.96, -0.33], [0.58, -0.34, -1.2]]}]}, "ground_state": {"method": "r²SCAN+U+rVV10", "program": "dft", "energy_above_hull_meV_per_atom": 0, "magnetic_order": "antiferromagnetic", "kind_of_order_is_decided_in_this_method": false}, "notes_on_the_results": {"notes": ["Those differ slightly, which adds to the error of any difference between the runs, and can by itself fail a check.", "The field's k-mesh was a little too coarse. So HSE06's response is corrected by half of the change that PBEsol+U shows from that mesh to a converged one, since HSE06's electronic permittivity changed by about that share in our tests. Uncorrected, the mean electronic permittivity is 3.14.", "The remaining notes are on the crystal's structure and ground state.", "The magnetic order is undecided, since the lowest states are too close to rank with confidence. The spins lie 7.5 Å or more apart and hardly couple, so they would be paramagnetic at all but the lowest temperatures.", "The gap depends on the order: in r²SCAN+U+rVV10 and on the same k-points, another state, with a net moment of 5.0 μB per formula unit, has a gap that is 0.14 eV narrower.", "The ground state's band edges weren't searched for again with spin–orbit coupling, so its gap with that may be too wide."]}, "run_times": {"this_property": ["HSE06 single point (38 atoms, 4 k-points, spin-polarised): 2.0 min on 16 vCPUs (Intel Xeon).", "HSE06 DFPT permittivity and Born charges with their ground state (38 atoms, 4 k-points, spin-polarised): 2.0 h on 32 vCPUs (AMD EPYC).", "PBEsol+U single point, 2 runs (38 atoms, spin-polarised): 8 s (9 k-points) and 42 s (36 k-points) on 16 vCPUs.", "PBEsol+U single point with band energies, 2 runs (38 atoms, 36 k-points, spin-polarised): 36 s (bands at 37 k-points) and 76 s (bands at 43 k-points) on 16 vCPUs.", "PBEsol+U DFPT permittivity and Born charges with their ground state (38 atoms, 4 k-points, spin-polarised): 15 min on 16 vCPUs (Intel Xeon).", "PBEsol+U DFPT permittivity and Born charges with their ground state (38 atoms, 9 k-points, further k-points of its own for the field's response, spin-polarised): 90 s on 16 vCPUs (Intel Xeon).", "Together these used 69 vCPU-hours."]}}